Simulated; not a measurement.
{"formula": "Mn3Fe4V6O24", "space_group": "P-1", "property": "magnetic ground state among collinear orders", "method": {"name": "r²SCAN+U (U = 1.7 eV on Mn, 2.5 eV on Fe and 1 eV on V)", "program": "dft", "known_error": "On oxides and halides with a U in our tests, it told rightly whether a magnet has a net moment or is an antiferromagnet in 158 of 184, missed measured ordered moments by 0.3 μB on average, and gave an order to 10 of 11 that really have none. Its competing phases and elements may have used one too. Put on one zero, their energies agreed within 0.13 meV per atom in nine of ten, but about one magnetic run in fifty ended in another state."}, "notes": ["The moments are spins alone, and a site's is that within a sphere whose radius is about 0.4 of its atom's shortest bond.", "A label such as Mn1 counts that element's sites, in the structure's order.", "In our tests on oxides, the gap in r²SCAN with a U missed measured ones by 0.5 eV on average, and was about as often too wide as too narrow."], "caution": "Some of these results are doubtful; see the notes after them.", "structure": {"cell": {"a": 6.695, "b": 8.166, "c": 9.799, "alpha": 105.54, "beta": 106.14, "gamma": 102.47}, "sites": [["Mn", "1a", 0, 0, 0], ["Mn", "2i", 0.2856, 0.8049, 0.2942], ["Fe", "2i", 0.0461, 0.7102, 0.519], ["Fe", "2i", 0.3793, 0.455, 0.1083], ["V", "2i", 0.1026, 0.592, 0.8332], ["V", "2i", 0.2206, 0.1558, 0.7708], ["V", "2i", 0.3966, 0.2337, 0.3694], ["O", "2i", 0.0119, 0.2116, 0.6606], ["O", "2i", 0.0699, 0.5509, 0.6428], ["O", "2i", 0.1303, 0.5319, 0.1523], ["O", "2i", 0.13, 0.8023, 0.9161], ["O", "2i", 0.1824, 0.9395, 0.6906], ["O", "2i", 0.2168, 0.2038, 0.9558], ["O", "2i", 0.2366, 0.2873, 0.4684], ["O", "2i", 0.2559, 0.0246, 0.2342], ["O", "2i", 0.3317, 0.5356, 0.9226], ["O", "2i", 0.3561, 0.7624, 0.5043], ["O", "2i", 0.441, 0.3761, 0.2754], ["O", "2i", 0.4687, 0.2703, 0.7716]], "relaxed_in": "r²SCAN+U (U = 1.7 eV on Mn, 2.5 eV on Fe and 1 eV on V)", "starting_structure": "a calculated one from the Materials Project"}, "values": {"magnetic_order": "antiferromagnetic", "kind_of_order_is_decided_in_this_method": true, "net_moment_μB_per_formula_unit": 0.0, "site_moments_μB": {"Mn1": [4.14, -4.14], "Mn2": [4.09, -4.09], "Fe1": [3.96, -3.96], "Fe2": [3.9, -3.9], "V1": [0.06, -0.06], "V3": [0.04, -0.04], "O1": [0.06, -0.06], "O3": [0.06, -0.06], "O5": [0.06, -0.06], "O6": [0.07, -0.07], "O7": [0.08, -0.08], "O10": [0.04, -0.04], "O11": [0.1, -0.1], "O12": [0.04, -0.04]}, "list_of_orders": [{"order": "the ground state's order (spins opposed in all of the Fe2–Fe2 pairs at 3.13 Å, all of the Fe1–Mn2 pairs at 3.21 Å, all of the Fe2–Mn2 pairs at 3.23 Å and none of the Mn1–Mn2 pairs at 3.93 Å)", "energy_meV_per_magnetic_atom": -24}, {"order": "spins opposed in all of the Fe2–Fe2 pairs at 3.13 Å, all of the Fe1–Mn2 pairs at 3.21 Å, none of the Fe2–Mn2 pairs at 3.23 Å and none of the Mn1–Mn2 pairs at 3.93 Å", "energy_meV_per_magnetic_atom": -23}, {"order": "spins opposed in none of the Fe2–Fe2 pairs at 3.13 Å, all of the Fe1–Mn2 pairs at 3.21 Å, all of the Fe2–Mn2 pairs at 3.23 Å and none of the Mn1–Mn2 pairs at 3.93 Å", "energy_meV_per_magnetic_atom": -23}, {"order": "Fe opposed to Mn (spins opposed in none of the Fe2–Fe2 pairs at 3.13 Å, all of the Fe1–Mn2 pairs at 3.21 Å, all of the Fe2–Mn2 pairs at 3.23 Å and none of the Mn1–Mn2 pairs at 3.93 Å)", "energy_meV_per_magnetic_atom": -21}, {"order": "parallel spins", "energy_meV_per_magnetic_atom": 0}]}, "ground_state": {"method": "r²SCAN+U", "program": "dft", "energy_above_hull_meV_per_atom": 0}, "notes_on_the_results": {"notes": ["By their coarse meshes of k-points, the list's energies can be several meV off.", "Spins are opposed in all of the Fe2–Fe2 pairs at 3.15 Å and in all of the Fe1–Mn2 pairs at 3.22 Å.", "This is the lowest state found from 52 collinear starts. The list's distances and energies, per Mn or Fe atom, are from rougher runs with fewer k-points, on the structure relaxed from parallel spins. With the two compared states relaxed and with the full k-points, this state lies 25 meV per Mn or Fe atom below parallel spins. The list leaves out further states, from −22 up."]}}